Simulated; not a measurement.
{"formula": "C9H14N2O2", "space_group": "P2_1", "property": "relaxed structure and formation energy", "method": {"name": "r²SCAN+rVV10", "program": "dft", "known_error": "On molecular and organic crystals with hydrogen in our tests, none with a Hubbard U, it put 14 formation energies 0.1 eV per atom below their measured enthalpies, and made volumes 5% too small, on average. Its competing phases and elements may have used any of our builds. Put on one zero, their energies agreed within 0.13 meV per atom in nine of ten, but about one magnetic run in fifty ended in another state."}, "notes": ["The hull is built from a list of measured and predicted phases of these elements, in the same method. Most of those were relaxed by a learned potential and then loosely by DFT, which in a few left the potential's cell as it was.", "The formation energy leaves out zero-point energy, which matters with so much hydrogen, and in our tests those of compounds rich in N–H bonds lay 0.06 to 0.19 eV per atom below their measured enthalpies.", "The cohesive energy is relative to free atoms, and not to free molecules.", "An organic compound can lie far above the hull and still keep, since its bonds change only over high barriers.", "The groups are judged by their atoms' distances, and leave out bonds to metals.", "A label such as C1 counts that element's sites, in the structure's order.", "The formation energy is relative to graphite, H₂ molecules, O₂ molecules and N₂ molecules.", "Our list of phases has no other structure of this formula, so none was compared.", "In a crystal of molecules, the gap in r²SCAN+rVV10 was typically 35 to 45% narrower than by G₀W₀ in our tests."], "values": {"formation_energy_eV_per_atom": -0.276, "energy_above_hull_meV_per_atom": 121, "cohesive_energy_eV_per_atom": 4.62, "band_gap_eV": 4.81, "gap_is_direct": false, "least_direct_gap_eV": 4.86, "density_g_per_cm3": 1.39, "volume_Å3_per_atom": 8.08, "magnetic_order": "none", "covalent_groups_of_non_metals_per_formula_unit": {"C9H14N2O2": 1}, "dimensions_of_bonding": 0, "is_polar": true, "nearest_neighbours_Å": {"H–N": 1.03, "C–H": 1.09, "C–O": 1.23, "C–N": 1.33}, "neighbours": {"C1": "2 H at 1.09 Å (108° apart), 1 N at 1.46 Å and 1 C at 1.53 Å (N–C–C 104°)", "C2 and C8": "1 H at 1.10 Å, 1 N at 1.46 Å and 2 C at 1.52 to 1.54 Å", "C3, C4 and C7": "2 H at 1.09 to 1.10 Å (107 to 108° apart) and 2 C at 1.52 to 1.54 Å (C–C–C 103 to 112°)", "C5 and C6": "1 O at 1.23 to 1.24 Å, 1 N at 1.33 to 1.34 Å (O–C–N 122 to 124°) and 1 C at 1.52 Å", "C9": "3 H at 1.09 Å and 1 C at 1.52 Å", "H1, H2, H3, H4, H5, H6, H7, H8, H9, H10, H11, H13 and H14": "1 C at 1.09 to 1.10 Å", "H12": "1 N at 1.03 Å, facing 1 O at 1.76 Å (N–H···O 159°)", "O1 and O2": "1 C at 1.23 to 1.24 Å", "N1": "3 C (1 at 1.33 and 2 at 1.46 Å)", "N2": "1 H at 1.03 Å and 2 C at 1.34 and 1.46 Å (C–N–C 126°)"}, "lowest_mixture_of_other_formulas": [{"formula": "NH3·H2O", "space_group": "Pbca", "share_of_atoms": 0.518, "formation_energy_eV_per_atom": -0.675}, {"formula": "C", "share_of_atoms": 0.296}, {"formula": "CH4", "space_group": "I-43m", "share_of_atoms": 0.185, "formation_energy_eV_per_atom": -0.258, "structure_is_from": "the Materials Project"}], "energy_above_that_mixture_meV_per_atom": 121}, "structure": {"cell": {"a": 6.555, "b": 9.877, "c": 6.751, "beta": 92.85}, "sites": [["C", "2a", -0.0007, 0, 0.308], ["C", "2a", 0.0037, 0.2178, 0.1397], ["C", "2a", 0.1268, 0.7294, 0.6807], ["C", "2a", 0.1893, 0.5823, 0.6441], ["C", "2a", 0.1591, 0.3296, 0.114], ["C", "2a", 0.2678, 0.0473, 0.0773], ["C", "2a", 0.3031, 0.1314, 0.7316], ["C", "2a", 0.3658, 0.1538, 0.9514], ["C", "2a", 0.4055, 0.2312, 0.5965], ["H", "2a", 0.0367, 0.4023, 0.7607], ["H", "2a", 0.0333, 0.7687, 0.5552], ["H", "2a", 0.0952, 0.7141, 0.997], ["H", "2a", 0.0994, 0.9817, 0.4395], ["H", "2a", 0.1364, 0.1357, 0.7121], ["H", "2a", 0.2325, 0.5637, 0.4927], ["H", "2a", 0.256, 0.7973, 0.7086], ["H", "2a", 0.3179, 0.554, 0.745], ["H", "2a", 0.3476, 0.0277, 0.6961], ["H", "2a", 0.3484, 0.3339, 0.6145], ["H", "2a", 0.3789, 0.2027, 0.4412], ["H", "2a", 0.4365, 0.3611, 0.9954], ["H", "2a", 0.4299, 0.7343, 0.3702], ["H", "2a", 0.4689, 0.6376, 0.0315], ["O", "2a", 0.1307, 0.4463, 0.1703], ["O", "2a", 0.3375, 0.9308, 0.0925], ["N", "2a", 0.1047, 0.0868, 0.1707], ["N", "2a", 0.3264, 0.2902, 0.0221]], "relaxed_in": "r²SCAN+rVV10", "before_relaxation": {"source": "a measured one from the Crystallography Open Database", "space_group": "P2_1", "cell": {"a": 6.866, "b": 9.926, "c": 7.004, "beta": 90.89}, "sites": [["C", "2a", 0.0113, 0, 0.3021], ["C", "2a", 0.02, 0.2164, 0.1373], ["C", "2a", 0.1056, 0.7286, 0.6869], ["C", "2a", 0.1661, 0.5834, 0.6473], ["C", "2a", 0.1671, 0.3278, 0.11], ["C", "2a", 0.2726, 0.0466, 0.0781], ["C", "2a", 0.3066, 0.1288, 0.7424], ["C", "2a", 0.3672, 0.1511, 0.951], ["C", "2a", 0.4082, 0.2223, 0.6054], ["H", "2a", 0.0268, 0.4153, 0.7565], ["H", "2a", 0.0319, 0.7659, 0.5801], ["H", "2a", 0.0647, 0.7112, 0.9763], ["H", "2a", 0.0912, 0.9815, 0.4145], ["H", "2a", 0.167, 0.1417, 0.7295], ["H", "2a", 0.1985, 0.5716, 0.514], ["H", "2a", 0.2184, 0.785, 0.7122], ["H", "2a", 0.2777, 0.5581, 0.7259], ["H", "2a", 0.3351, 0.0363, 0.7076], ["H", "2a", 0.3673, 0.3133, 0.628], ["H", "2a", 0.3751, 0.1973, 0.4765], ["H", "2a", 0.4129, 0.3478, 0.9829], ["H", "2a", 0.4534, 0.7156, 0.3753], ["H", "2a", 0.4917, 0.6368, 0.04], ["O", "2a", 0.1391, 0.4422, 0.163], ["O", "2a", 0.3399, 0.933, 0.0937], ["N", "2a", 0.1154, 0.0856, 0.1667], ["N", "2a", 0.329, 0.2876, 0.0198]]}}, "measured": ["Measured at an unlisted temperature: a = 6.866 Å, b = 9.926 Å, c = 7.004 Å and β = 90.89° (Bortoluzzi et al., Acta Crystallographica E, 2010; COD 2224844). The relaxed volume is 8.5% smaller. In the measured cell, the relaxed fractional coordinates put every atom but H within 0.17 Å of its measured place, and every H within 0.31 Å. A measured place of H is often rough, above all where it was found with X-rays, which hardly see H and put it too near the atom that it is bonded to."], "notes_on_the_results": {"notes": ["DFT reaches this structure both by itself and after a learned potential has taken the relaxation's first steps. No distortion of lower symmetry was looked for, except any that an order of spins or orbitals brings, so the crystal may be unstable against one.", "Its volume ends 9% smaller than in the measured structure from which it began. The calculation leaves out thermal and zero-point expansion.", "The strongest bonds, judged by their lengths, form separate C₉H₁₄O₂N₂ groups, and the shortest contact between those is H–O at 1.76 Å. Between atoms other than H it is O–N at 2.75 Å.", "No moments survive from a start with parallel spins.", "The band gap is indirect, from a point near k = (0.42, 0, 0.39) to a point near k = (0.27, 0, −0.21). The least direct gap lies at a point near k = (0.33, 0, −0.25). Here k is in the reciprocal axes of the conventional cell."]}, "run_times": {"relaxation_and_ground_state": ["The learned potential PET-MAD, first guess at the structure, which DFT may not use (54 atoms): 28 s on 4 vCPUs (Intel Xeon).", "r²SCAN+rVV10 single point, 2 runs (54 atoms, 24 k-points, spin-polarised): 15 to 18 s each on 16 vCPUs (Intel Xeon).", "r²SCAN+rVV10 relaxation, 5 runs (54 atoms): from 9 s (24 k-points, 2 steps) to 31 s (24 k-points, 13 steps) on 16 vCPUs (Intel Xeon), summing to 98 s.", "r²SCAN+rVV10 single point with band energies, 3 runs (54 atoms, 24 k-points): from 23 s (bands at 46 k-points) to 27 s (bands at 76 k-points) on 16 vCPUs (Intel Xeon), summing to 73 s.", "Together these used 56 vCPU-minutes."]}}